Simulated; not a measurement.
{"material": "amorphous Zn₆₁In₃₃W₆ oxide", "nominal_atomic_percent": {"In": 14.44, "O": 56.24, "W": 2.63, "Zn": 26.7}, "how_its_cells_were_made": "The learned potential PET-MAD-S 1.6 cooled 6 melts of about 102 atoms (starting temperature 2700 to 3100 K) at 59 to 68 K/ps, with its pressure corrected to DFT's, to 45% of their starting temperature, and then to 300 K in a few ps. VASP, in r²SCAN+rVV10 without spin, then relaxed each glass's atoms and volume at 0 K. Springs kept the hot anions from pairing. So fast a quench leaves more disorder than a real glass has, and the composition may really crystallise or unmix.", "cell": "Number 4 of 6. One cell's values scatter about the glass's.", "atoms_in_the_cell": {"In": 14, "O": 57, "W": 3, "Zn": 27}, "structure": {"method": "A learned potential's quench, last relaxed in r²SCAN+rVV10 by our DFT code.", "cubic_cell_side_angstrom": 10.862, "positions_angstrom": {"In": [[4.46, 8.37, 6.95], [2.26, 0.44, 9.09], [10.01, 7.07, 3.92], [7.33, 2.08, 6.19], [1.51, 9.3, 1.39], [6.21, 10.83, 8.84], [8.43, 4.12, 2.49], [0.71, 3.86, 3.18], [4.7, 9.54, 3.75], [5.38, 3.95, 1.35], [1.12, 8.9, 6.78], [4.48, 5.63, 9.48], [7.07, 1.27, 3.32], [4.97, 4.52, 6.55]], "O": [[6.87, 1.87, 8.29], [6.26, 0.21, 0.01], [10.33, 8.06, 2.08], [6.66, 5.59, 2.38], [4.97, 6.38, 7.56], [10.18, 2.9, 1.9], [5.14, 7.64, 10.16], [0.42, 3.06, 5.1], [5.88, 8.56, 2.25], [2.38, 5.58, 8.83], [0.73, 10.7, 5.89], [2.99, 4.67, 5.76], [2.1, 2.54, 2.32], [5.36, 2.59, 5.93], [8.12, 8.55, 10.62], [5.86, 8.13, 5.08], [10.38, 7.47, 9.88], [8.16, 0.08, 1.94], [4.5, 6.72, 3.49], [10.39, 4.96, 8.93], [0.5, 6.97, 7.42], [0.37, 10.03, 8.57], [1.26, 1.81, 10.4], [5.06, 0.57, 2.8], [2.17, 7.63, 0.35], [1.8, 5.77, 3.26], [4.27, 2.43, 0.25], [8.84, 2.8, 10.3], [2.89, 9.22, 8.24], [8.59, 10.75, 9.13], [2.9, 1.31, 4.94], [10.52, 9.91, 0.18], [8.06, 2.95, 4.35], [4.12, 3.79, 8.34], [6.36, 9.07, 7.8], [4.09, 5.56, 0.77], [4.73, 10.19, 5.79], [6.05, 4.33, 10.2], [0.56, 10.81, 2.55], [7.5, 0.27, 5.12], [1.27, 4.67, 0.39], [9.31, 2.36, 6.91], [3.01, 10.32, 0.14], [2.79, 7.66, 5.97], [9.19, 8.29, 7.94], [1.67, 2.1, 7.64], [4.62, 3.67, 3.24], [7.05, 2.69, 1.74], [8.99, 5.27, 0.76], [7.99, 6.17, 8.87], [7.99, 7.43, 3.88], [9.23, 5.58, 6.44], [6.44, 5.39, 5.19], [0.45, 8.21, 4.84], [2.7, 9.26, 3.24], [9.86, 5.05, 3.72], [4.29, 0.84, 8.46]], "W": [[9.77, 9.37, 9.45], [9.68, 6.33, 8.0], [6.35, 6.63, 3.94]], "Zn": [[4.19, 1.06, 6.45], [2.14, 3.66, 8.6], [2.32, 6.0, 1.43], [7.9, 4.63, 10.12], [6.9, 7.73, 9.2], [8.88, 1.9, 8.68], [3.53, 5.04, 3.88], [9.54, 3.9, 5.45], [3.44, 8.63, 10.01], [7.02, 9.53, 1.04], [6.81, 9.61, 5.92], [2.48, 3.09, 0.46], [0.08, 1.48, 6.45], [1.6, 10.81, 4.21], [5.24, 2.59, 9.31], [5.06, 7.16, 1.26], [2.24, 6.07, 6.94], [4.48, 0.57, 0.84], [7.86, 1.45, 0.44], [1.08, 6.34, 10.0], [9.71, 9.91, 2.17], [2.22, 2.88, 5.84], [0.57, 1.46, 1.35], [9.3, 7.15, 0.68], [2.17, 7.56, 4.13], [10.39, 3.86, 0.09], [3.73, 2.01, 3.36]]}}, "density": {"method": "The volume that VASP's r²SCAN+rVV10 gave after the learned potential's quench.", "known_error": "It was 4% from the measured density (root mean square) in 45 oxide glasses and dense films.", "g_per_cm3": 6.27}, "thermal_conductivity": {"method": "Calculated by the harmonic theory of Allen and Feldman, in r²SCAN+rVV10 without spin, by our plane-wave PAW DFT code. That relaxed the cell's atoms again at its volume, to 0.003 eV/Å, and found its force constants by perturbation theory, at 500 eV and Γ. They were interpolated to 4×4×4 wavevectors, with the long-ranged forces of the Born charges. A mode's diffusivity sums its couplings to the others by the heat flux, and we gave that sum's delta function a Gaussian's standard deviation of 0.95 meV, which is four spacings of the lower half of the modes. The modes have Bose–Einstein statistics, and the structure is frozen at every temperature. Anharmonicity, the long free paths of sound waves, any electrons' heat and a film's interfaces are left out.", "known_error": "It usually reads low, and it failed its check on films. For about 55 bulk oxide glasses at room temperature, it gave a median 0.8 of the measured value, and 0.65 to 1.1 for eight in ten. About a quarter of those were measured as diffusivities, which we multiplied by our own heat capacities. For 19 oxide and nitride films the median was 0.8 too, but that range was 0.5 to 1.6, and it predicted the changes between one laboratory's films no better than assuming none. In–Zn and In–Ga–Zn oxides read 0.45 to 0.75, and no oxide of Hf or Zr could be checked. Other temperatures are nearly unchecked, and the cold values can be much lower still, as Si₃N₄'s was at 100 K.", "at_300_k_w_per_m_k": 0.743, "along_x_y_and_z_at_300_k_w_per_m_k": [0.706, 0.762, 0.761], "by_temperature_w_per_m_k": {"100 K": 0.437, "150 K": 0.562, "200 K": 0.646, "250 K": 0.704, "300 K": 0.743, "400 K": 0.79, "500 K": 0.815, "600 K": 0.829}}, "dielectric_response": {"method": "Perturbation theory in r²SCAN+rVV10 by our DFT code, on a shifted 2×2×2 mesh, with the ions' part from the harmonic modes at Γ. One soft mode can dominate that part in a cell.", "known_error": "These weren't themselves checked against measurements. In 356 oxide cells both constants were a median 2% above those of a method in VASP, whose static constant erred by about 25% against measured oxides. That one was 1.6 to 1.8 times too high for five of nine films with much La or Zr, and only 0.4 to 0.6 of the four highest measured constants, those of Nb₂O₅, SrTa₂O₆, LaLuO₃ and a bismuth borate.", "electronic_dielectric_constant": 4.41, "static_dielectric_constant": 13.6, "mean_born_charges_e": {"In": 3.27, "O": -2.14, "W": 6.18, "Zn": 2.13}}, "run_times": ["r²SCAN+rVV10 relaxation, perturbation theory with a field and Allen–Feldman sums in our DFT code (101 atoms): 676 s on 16 vCPUs (AMD EPYC)."]}